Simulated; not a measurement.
{"formula": "Cs3CrSe4", "space_group": "Aem2", "property": "band gap", "method": {"name": "HSE06, without phonons or spin–orbit coupling", "program": "dft", "known_error": "In our tests on 44 magnetic insulators of 3d metals, HSE06 missed the measured gap, mostly an edge of absorption, by 0.7 eV on average, and was usually too wide."}, "notes": ["The least direct gap is taken within one spin.", "HSE06 can open a false gap in a magnetic chalcogenide, pnictide or intermetallic compound of V, Cr, Fe, Co or Ni that is really a metal, or make a real gap far too wide: in one of our tests three times the measured one.", "Coordinates of k are in the reciprocal axes of the conventional cell.", "The remaining notes are on the crystal's structure and ground state.", "Without a U, r²SCAN+rVV10 can turn an insulating sulfide or selenide with moments into a metal, as r²SCAN did GaV₄S₈ in our tests, though most such metals had no gap in HSE06 either.", "r²SCAN+rVV10 can give a metal moments that are too large, or that the real one lacks, and can choose the wrong order."], "caution": "The crystal's structure or ground state is in some doubt; see the notes after the results.", "structure": {"cell": {"a": 12.828, "b": 10.902, "c": 8.566}, "sites": [["Cs", "4a", 0, 0, 0], ["Cs", "4b", 0.5, 0, 0.1669], ["Cs", "4c", 0.2096, 0.25, 0.1484], ["Cr", "4c", 0.2468, 0.25, 0.6445], ["Se", "4c", 0.0836, 0.25, 0.7526], ["Se", "4c", 0.3729, 0.25, 0.8283], ["Se", "8d", 0.2648, 0.0817, 0.494]], "relaxed_in": "r²SCAN+rVV10", "starting_structure": "a calculated one, made by putting other elements into a structure from the Materials Project or the Crystallography Open Database and relaxing it with the learned potential PET-OMat"}, "values": {"band_gap_eV": 0.69, "gap_type": "indirect, but nearly direct", "valence_top_at": "zone-boundary point k = (0.5, 1, 0)", "conduction_bottom_at": "zone-boundary point k = (0, 1, 0)", "least_direct_gap_eV": 0.71, "least_direct_gap_at": "zone-boundary point k = (0, 1, 0)"}, "ground_state": {"method": "r²SCAN+rVV10", "program": "dft", "energy_above_hull_meV_per_atom": 96, "band_gap_eV": 0.0, "magnetic_order": "ferromagnetic", "kind_of_order_is_decided_in_this_method": false}, "notes_on_the_results": {"notes": ["At their nearest, the two edges' k-points lie 0.24 Å⁻¹ apart.", "Both edges belong to the majority spin.", "The structure was relaxed as a metal's, since r²SCAN+rVV10 leaves it no gap.", "The remaining notes are on the crystal's structure and ground state.", "The crystal's relaxation began in space group I-43m with 8 atoms in the primitive cell, and didn't keep that symmetry.", "Another structure of this formula, one from Alexandria in space group Pnma, lies 65 meV per atom below the crystal.", "The magnetic order is undecided, since the lowest states are too close to rank with confidence.", "The ground state's Fermi level lies about 0.3 eV below a gap of about 0.8 eV, with 2 holes between them for every 16 atoms."]}, "run_times": {"this_property": ["HSE06 single point with band energies, 2 runs (16 atoms, 32 k-points, bands at 4 k-points, spin-polarised): 2.2 to 3.0 min each on 32 vCPUs (Intel Xeon).", "PBEsol+U single point, 4 runs (16 atoms, 8 k-points, spin-polarised): 18 to 22 s each on 4 vCPUs (Intel Xeon), summing to 80 s.", "PBEsol+U search for the lowest filling of the orbitals (16 atoms, 8 k-points, spin-polarised, light settings): 3.3 min on 4 vCPUs (Intel Xeon).", "HSE06 single point (16 atoms, 32 k-points, spin-polarised): 1.8 min on 32 vCPUs (Intel Xeon).", "Together these used 4.0 vCPU-hours."]}}